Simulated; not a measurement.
{"formula": "SrAl2Se4", "space_group": "Cccm", "property": "refractive index and optical absorption", "method": {"name": "r²SCAN+rVV10 by independent particles, moved to HSE06's gap, without excitons, local fields, phonons or spin–orbit coupling", "program": "dft", "known_error": "In our tests on 54 crystals with direct gaps over 1.2 eV, it missed the refractive index measured below the gap by 3% on average, while Abbe numbers were about a quarter too high, and absorption near the edge was often only half the measured."}, "notes": ["Coordinates of k are in the reciprocal axes of the conventional cell.", "The remaining notes are on the crystal's structure and ground state.", "The gap in r²SCAN+rVV10 is typically 20 to 30% too narrow, by our tests."], "structure": {"cell": {"a": 6.202, "b": 10.926, "c": 10.961}, "sites": [["Sr", "4a", 0, 0, 0.25], ["Al", "8l", 0.001, 0.2591, 0], ["Se", "8k", 0.25, 0.25, 0.1671], ["Se", "8l", 0.2365, 0.9167, 0]], "relaxed_in": "r²SCAN+rVV10", "starting_structure": "a calculated one from the Materials Project"}, "values": {"refractive_index_at_long_wavelengths": 2.27, "electronic_permittivity": 5.16, "refractive_index_at_589_nm": 2.37, "refractive_index_at_589_nm_by_polarisation": {"along a": 2.44, "along b": 2.33, "along c": 2.33}, "birefringence_at_long_wavelengths": 0.097, "birefringence_at_589_nm": 0.112, "abbe_number": 19, "onset_of_direct_absorption_at_1_per_μm_eV": 4.25, "onset_above_band_gap_eV": 0.15, "onset_of_direct_absorption_at_10_per_μm_eV": 4.8, "direct_absorption_at_589_nm_per_μm": 0, "efficiency_of_an_ideal_solar_cell_0.5_μm_thick_by_direct_absorption_percent": 0.0}, "ground_state": {"method": "r²SCAN+rVV10", "program": "dft", "energy_above_hull_meV_per_atom": 0, "magnetic_order": "none"}, "notes_on_the_results": {"notes": ["Every transition is moved up by 0.43 eV, which makes the least direct gap 4.15 eV, as in HSE06. The band gap in HSE06 is 4.10 eV, and without phonons nothing is absorbed between the two.", "The transition across r²SCAN+rVV10's least direct gap, at the zone-boundary point k = (0, 1, 0), is forbidden or nearly so: its Kane energy 2|p|²/m is under 0.01 eV. The first transition at that point whose mean Kane energy is 1 eV or more lies 1.10 eV higher.", "Some polarisation reaches 1 per μm at 4.22 eV, and at 4.30 eV all of them do, a spread of 0.08 eV. By axis, it is first reached at 4.30 eV along a, 4.22 eV along b and 4.25 eV along c.", "Up to 11 eV, the mean ε₂, smoothed, has a peak of 13 at 6.2 eV.", "The onsets share the error of HSE06's gap. In our tests on crystals other than halides to which it gave 4 to 6 eV, HSE06 missed 14 measured band gaps by 0.4 eV on average, nearly always too narrow, and 28 edges of absorption by as much, either way."]}, "run_times": {"this_property": ["HSE06 single point with band energies (14 atoms, 18 k-points, bands at 5 k-points): 1.8 min on 16 vCPUs (AMD EPYC).", "r²SCAN+rVV10 single point with independent-particle optics, 2 runs (14 atoms, 48 k-points): 15 s (1 k-point for the optics, 44 empty bands) and 5.7 min (77 empty bands) on 4 vCPUs (AMD EPYC).", "Together these used 53 vCPU-minutes."]}}